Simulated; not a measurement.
{"formula": "CaTh(PO4)2", "space_group": "P-1", "property": "electric field gradients and quadrupole couplings", "method": {"name": "r²SCAN", "program": "dft", "known_error": "In our tests on 74 crystals, 83 quadrupole couplings of various elements lay typically 10% from the measured ones, and within 25% four times in five, though small ones can be far off."}, "notes": ["The gradients are for atoms at rest. Vzz is the tensor's principal value of largest size. A coupling is the size of eQVzz/h, for the isotope's tabulated quadrupole moment Q (Stone, IAEA, INDC(NDS)-0833, 2021). A site's number counts its element's sites in the structure's order.", "Spin–orbit coupling is left out, which can move the gradients at and beside Th. In our tests it moved some heavy elements' by next to nothing, and Bi's in Bi₂Se₃ by over half.", "We haven't compared a gradient at Th with measurement, so the known error doesn't cover it.", "The remaining notes are on the crystal's structure and ground state.", "The gap in r²SCAN is typically 20 to 30% too narrow, by our tests."], "caution": "Some of these results are doubtful; see the notes after them.", "structure": {"cell": {"a": 6.39, "b": 6.667, "c": 6.939, "alpha": 88.6, "beta": 88.4, "gamma": 76.78}, "sites": [["Ca", "2i", 0.0848, 0.2137, 0.1506], ["Th", "2i", 0.3829, 0.2741, 0.6713], ["P", "2i", 0.12, 0.6978, 0.3388], ["P", "2i", 0.3919, 0.8014, 0.8305], ["O", "2i", 0.0047, 0.6126, 0.1777], ["O", "2i", 0.0556, 0.2392, 0.5035], ["O", "2i", 0.2066, 0.9863, 0.8761], ["O", "2i", 0.2292, 0.8706, 0.2724], ["O", "2i", 0.293, 0.6177, 0.7974], ["O", "2i", 0.3151, 0.5321, 0.4102], ["O", "2i", 0.4344, 0.2487, 0.0162], ["O", "2i", 0.4992, 0.127, 0.354]], "relaxed_in": "r²SCAN", "starting_structure": "a calculated one from the Alexandria database"}, "values": {"sites": {"Ca": {"Vzz_1e21_V_per_m2": 2.24, "asymmetry": 0.48, "isotope": "43Ca", "quadrupole_coupling_size_MHz": 2.21, "highest_NQR_line_MHz": 0.461}, "Th": {"Vzz_1e21_V_per_m2": 22.5, "asymmetry": 0.81, "isotope": "229Th", "quadrupole_coupling_size_MHz": 1691, "highest_NQR_line_MHz": 462}, "P1": {"Vzz_1e21_V_per_m2": -1.61, "asymmetry": 0.82}, "P2": {"Vzz_1e21_V_per_m2": 1.53, "asymmetry": 0.22}, "O1": {"Vzz_1e21_V_per_m2": 7.47, "asymmetry": 0.1, "Vzz_axis": "towards a neighbouring P", "isotope": "17O", "quadrupole_coupling_size_MHz": 4.63, "highest_NQR_line_MHz": 1.38}, "O2": {"Vzz_1e21_V_per_m2": 7.7, "asymmetry": 0.29, "Vzz_axis": "towards a neighbouring P", "isotope": "17O", "quadrupole_coupling_size_MHz": 4.77, "highest_NQR_line_MHz": 1.41}, "O3": {"Vzz_1e21_V_per_m2": 7.53, "asymmetry": 0.41, "Vzz_axis": "towards a neighbouring P", "isotope": "17O", "quadrupole_coupling_size_MHz": 4.66, "highest_NQR_line_MHz": 1.36}, "O4": {"Vzz_1e21_V_per_m2": 7.92, "asymmetry": 0.26, "Vzz_axis": "towards a neighbouring P", "isotope": "17O", "quadrupole_coupling_size_MHz": 4.9, "highest_NQR_line_MHz": 1.45}, "O5": {"Vzz_1e21_V_per_m2": 8.51, "asymmetry": 0.31, "Vzz_axis": "towards a neighbouring P", "isotope": "17O", "quadrupole_coupling_size_MHz": 5.27, "highest_NQR_line_MHz": 1.55}, "O6": {"Vzz_1e21_V_per_m2": 7.72, "asymmetry": 0.41, "Vzz_axis": "towards a neighbouring P", "isotope": "17O", "quadrupole_coupling_size_MHz": 4.78, "highest_NQR_line_MHz": 1.39}, "O7": {"Vzz_1e21_V_per_m2": 8.81, "asymmetry": 0.28, "Vzz_axis": "towards a neighbouring P", "isotope": "17O", "quadrupole_coupling_size_MHz": 5.45, "highest_NQR_line_MHz": 1.61}, "O8": {"Vzz_1e21_V_per_m2": 7.66, "asymmetry": 0.43, "Vzz_axis": "towards a neighbouring P", "isotope": "17O", "quadrupole_coupling_size_MHz": 4.74, "highest_NQR_line_MHz": 1.38}}}, "ground_state": {"method": "r²SCAN", "program": "dft", "energy_above_hull_meV_per_atom": 0, "magnetic_order": "none"}, "notes_on_the_results": {"notes": ["By Löwdin's projections, O4's p orbital along the axis of Vzz holds 1.55 electrons, and the two across it 1.75 each on average; O5's p orbital along the axis of Vzz holds 1.54 electrons, and the two across it 1.76 each on average; O7's p orbital along the axis of Vzz holds 1.54 electrons, and the two across it 1.76 each on average. These counts move charge from anions to cations, so they compare only between sites with like neighbours, and to about 0.03 electron. In our tests such counts followed large changes of a gradient, but not always those of about 10%.", "Where the asymmetry is near 1, Vzz's sign and axis say little."]}, "run_times": {"this_property": ["r²SCAN single point with electric field gradients (24 atoms, 144 k-points): 19 s on 16 vCPUs (Intel Xeon).", "r²SCAN single point (24 atoms, 144 k-points): 23 s on 16 vCPUs (Intel Xeon).", "Together these used 11 vCPU-minutes."]}}